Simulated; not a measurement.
{"material": "HfO2 with La on 12.5% of the cation sites and compensating vacancies on 3.12% of the O sites, with the dopants clustered on neighbouring sites, stress-free", "series": ["HfO2 with 4 La on cation sites and 2 anion vacancies, in a cell of 32 formula units, stress-free: the dopants' arrangement changes", "HfO2 with 4 X on cation sites and 2 anion vacancies, in a cell of 32 formula units, with the dopants clustered on neighbouring sites, stress-free: the element X changes"], "method": "Plane-wave PAW DFT in our DFT code, with static nuclei, in a neutral periodic cell of 32 formula units, Hf28La4O62. Structures were searched with the learned potential PET-MAD, which also proposed the steps, and relaxed on r²SCAN+rVV10's forces at the k-point (¼, ¼, ¼). Values in r²SCAN, PBEsol and LDA are each relaxed again in that functional, on its own lattice, and HSE06's are single points on the r²SCAN+rVV10 structures. Energies, gaps and charges are taken on four k-points that include Γ, after a search for lower electronic states, which also tries spin in the main method, and in the others if the gap is narrow. A gap is between the last filled and the first empty level there, a defect's included. The smooth cutoff is centred at 570 eV, or 510 eV in HSE06. The cell's edges are free and its angles held, but for the monoclinic phase's own. The polar phase's long axis is a, its polar and spacer layers alternate along b, and its polar axis is c. Space groups are those of the pure oxides. Each phase was tested for a plateau by relaxing its atoms further, towards 0.001 eV/Å, and then its cell if they moved, and any fall of over 0.5 meV per formula unit was kept. Coordinations are Hoppe's effective ones, with their weighted bond lengths. PET-MAD tried each compensating vacancy or guest anion on each site in turn, separately in each stress-free phase. With several such vacancies that reaches only a few of their arrangements, so a phase's lowest one may lie several to tens of meV per formula unit under the one that is given. The search for the tetragonal phase leans against forms in which Hf and Zr lose their eighth bond, and of two searches for a sevenfold phase, one that keeps it whole is preferred to one that half collapses. Two cells' levels are lined up by the mean electrostatic potential at their O atoms. There is no vibrational, surface or interface energy.", "known_errors": ["The checks against measurements give mean differences, for r²SCAN+rVV10 unless another method is named. Our marks were set beforehand. A value's is in brackets, and changes between compositions or stresses have to be within 50% of their size, with 80% going the right way.", "The polar phase's lattice constants, against measured ones of HfO2 with Ce, Y or Zr and of ZrO2: 0.6% off on 16 values (mark 1%). This met our marks.", "The HSE06 gap, against a film of Hf0.5Zr0.5O2: 6% too high on 1 value (mark 10%). This met our marks.", "The tetragonal phase's energy over the monoclinic's at 0 K, against the heats of that change in hot HfO2 and ZrO2: 28% too high on 2 values (mark 30%); the change is 98% off. This missed our marks.", "Whether the dopants with which one lab found a high remanent polarisation (Y, La, Sr, Ba, Nd, Sm and Er) favour polar over monoclinic HfO2, at 6.25%, more than those with a low one (Al, Ga, In, Mg, Co and Ni): 42 of 42 pairs go the right way. This met our marks. The order within either group wasn't tested.", "Which way HfO2's phases move with more Y, Sr, Ba, Mg or Ce, against experiment: 5 of 6 go the right way. This met our marks. The wrong one is Mg's.", "Other dopants weren't checked, nor the effects of vacancies or strain.", "VASP's r²SCAN+rVV10 differs by 6% on 23 energies (of 36 meV per formula unit on average).", "In undoped crystals, on 33 energies (of 47 meV per formula unit on average), the differences from the RPA are 6% for r²SCAN+rVV10, 33% for r²SCAN, 13% for PBEsol, 35% for LDA and 50% for HSE06.", "A doped cell's stress-free phases are searched twice, the second time harder. So a lower form may remain.", "Another quasi-random arrangement of the dopants changed 84 energies between phases by 24% on average, and 28 meV per formula unit at most."], "doubts": ["Some of these results are doubtful; see the notes after them."], "energy_over_the_polar_phase_meV_per_formula_unit": {"monoclinic (P2₁/c)": {"r²SCAN+rVV10": -5.2, "r²SCAN": -18.9, "PBEsol": -17.7, "LDA": -7.5, "HSE06": -25.5, "methods_agree_on_the_sign": "yes"}, "antipolar orthorhombic (Pbca)": {"r²SCAN+rVV10": -17.5, "r²SCAN": -12.9, "PBEsol": -13.3, "LDA": -15.0, "HSE06": -7.8, "methods_agree_on_the_sign": "yes"}, "tetragonal (P4₂/nmc)": {"r²SCAN+rVV10": -16.1, "r²SCAN": -13.7, "PBEsol": -17.1, "LDA": -22.8, "HSE06": -15.6, "methods_agree_on_the_sign": "yes"}, "non-polar orthorhombic (Pbcn)": {"r²SCAN+rVV10": 73.0, "r²SCAN": 41.5, "PBEsol": 71.1, "HSE06": 28.5, "methods_agree_on_the_sign": "yes among these, but there is no value in LDA"}}, "lowest_of_these": {"r²SCAN+rVV10": "antipolar or tetragonal (within 2 meV)", "r²SCAN": "monoclinic", "PBEsol": "monoclinic or tetragonal (within 2 meV)", "LDA": "tetragonal", "HSE06": "monoclinic"}, "changes": {"from": "HfO2 with La on 12.5% of the cation sites and compensating vacancies on 3.12% of the O sites, stress-free", "the polar phase's own energy, in meV per formula unit": {"r²SCAN+rVV10": 3.2, "r²SCAN": 1.2, "PBEsol": 3.5, "LDA": 6.2, "HSE06": -1.0, "methods_agree_on_the_sign": "too close to tell"}, "the monoclinic (P2₁/c) phase's energy over the polar phase's, in meV per formula unit": {"r²SCAN+rVV10": -2.7, "r²SCAN": -0.2, "PBEsol": -0.3, "LDA": -4.6, "HSE06": 3.9, "methods_agree_on_the_sign": "no"}, "the antipolar orthorhombic (Pbca) phase's energy over the polar phase's, in meV per formula unit": {"r²SCAN+rVV10": -13.5, "r²SCAN": -12.2, "PBEsol": -11.8, "LDA": -11.9, "HSE06": -10.5, "methods_agree_on_the_sign": "yes"}, "the tetragonal (P4₂/nmc) phase's energy over the polar phase's, in meV per formula unit": {"HSE06": -0.5, "methods_agree_on_the_sign": "no", "note": "In the other case the tetragonal cell has lost many of its eighth bonds, and the tetragonal cell is closer to cubic than to tetragonal."}, "the non-polar orthorhombic (Pbcn) phase's energy over the polar phase's, in meV per formula unit": {"r²SCAN+rVV10": 22.3, "r²SCAN": 13.3, "HSE06": 0.8, "methods_agree_on_the_sign": "too close to tell among these, but there is no value in PBEsol and LDA", "note": "The other case's record lists a doubt on this."}, "the polar phase's gap, in eV": {"r²SCAN+rVV10": 0.07, "r²SCAN": 0.08, "PBEsol": 0.08, "LDA": 0.1, "HSE06": 0.08, "methods_agree_on_the_sign": "yes"}, "the polar phase's last filled and first empty levels, in eV": {"HSE06": [-0.07, 0.01]}}, "phases": {"polar orthorhombic (Pca2₁)": {"search": "PET-MAD relaxed 219 starts, of which 175 kept this phase, and r²SCAN+rVV10 refined 18.", "r²SCAN+rVV10": {"a_b_c_A": [5.248, 5.114, 5.166], "volume_per_cation_site_A3": 34.66, "by_element": {"La": {"coordination": 6.5, "bond_A": 2.403, "bader_charge_e": 2.15}, "Hf": {"coordination": 6.4, "bond_A": 2.126, "bader_charge_e": 2.72}, "O": {"coordination": 3.2, "bond_A": 2.138, "bader_charge_e": -1.37}}, "mean_anion_shifts_from_fluorite_A": {"tetragonal_along_a": 0.282, "polar_along_c": 0.216, "antipolar_along_c": 0.217}, "rms_shift_from_the_pure_phase_A": 0.3}, "r²SCAN": {"a_b_c_A": [5.266, 5.127, 5.179]}, "PBEsol": {"a_b_c_A": [5.239, 5.112, 5.162]}, "LDA": {"a_b_c_A": [5.189, 5.071, 5.121]}, "gap_eV": {"r²SCAN+rVV10": 4.56, "r²SCAN": 4.6, "PBEsol": 4.06, "LDA": 4.02, "HSE06": 5.72}, "lowest_sites_found": [{"what": "anion vacancy", "bonded_sites": ["Hf", "Hf", "Hf", "Hf"], "nearest_vacancy_A": 7.3}, {"what": "anion vacancy", "bonded_sites": ["Hf", "Hf", "Hf", "Hf"], "nearest_dopant_A": 4.0, "nearest_vacancy_A": 7.3}]}, "monoclinic (P2₁/c)": {"search": "PET-MAD relaxed 171 starts, of which 168 kept this phase, and r²SCAN+rVV10 refined 18.", "r²SCAN+rVV10": {"a_b_c_A": [5.35, 5.179, 5.185], "angles_deg": [90.0, 90.0, 97.3], "volume_per_cation_site_A3": 35.62, "by_element": {"La": {"coordination": 6.4, "bond_A": 2.391, "bader_charge_e": 2.14}, "Hf": {"coordination": 6.4, "bond_A": 2.119, "bader_charge_e": 2.71}, "O": {"coordination": 3.2, "bond_A": 2.135, "bader_charge_e": -1.36}}}, "r²SCAN": {"a_b_c_A": [5.377, 5.202, 5.192], "angles_deg": [90.0, 90.0, 97.4]}, "PBEsol": {"a_b_c_A": [5.346, 5.179, 5.186], "angles_deg": [90.0, 90.0, 97.7]}, "LDA": {"a_b_c_A": [5.289, 5.129, 5.145], "angles_deg": [90.0, 90.0, 97.7]}, "gap_eV": {"r²SCAN+rVV10": 4.25, "r²SCAN": 4.3, "PBEsol": 3.79, "LDA": 3.74, "HSE06": 5.4}, "last_filled_and_first_empty_levels'_shifts_from_the_polar_phase_eV": {"HSE06": [0.06, -0.27]}, "lowest_sites_found": [{"what": "anion vacancy", "bonded_sites": ["Hf", "Hf", "La"], "nearest_dopant_A": 2.1, "nearest_vacancy_A": 5.6}, {"what": "anion vacancy", "bonded_sites": ["Hf", "Hf", "La"], "nearest_dopant_A": 2.0, "nearest_vacancy_A": 5.6}]}, "antipolar orthorhombic (Pbca)": {"search": "PET-MAD relaxed 259 starts, of which 205 kept this phase, and r²SCAN+rVV10 refined 8.", "r²SCAN+rVV10": {"a_b_c_A": [5.266, 5.064, 5.153], "volume_per_cation_site_A3": 34.35, "by_element": {"La": {"coordination": 6.6, "bond_A": 2.399, "bader_charge_e": 2.14}, "Hf": {"coordination": 6.5, "bond_A": 2.127, "bader_charge_e": 2.72}, "O": {"coordination": 3.2, "bond_A": 2.139, "bader_charge_e": -1.36}}}, "r²SCAN": {"a_b_c_A": [5.278, 5.08, 5.168]}, "PBEsol": {"a_b_c_A": [5.26, 5.063, 5.149]}, "LDA": {"a_b_c_A": [5.213, 5.021, 5.104]}, "gap_eV": {"r²SCAN+rVV10": 4.3, "r²SCAN": 4.35, "PBEsol": 3.83, "LDA": 3.76, "HSE06": 5.46}, "last_filled_and_first_empty_levels'_shifts_from_the_polar_phase_eV": {"HSE06": [0.09, -0.17]}, "lowest_sites_found": [{"what": "anion vacancy", "bonded_sites": ["Hf", "Hf", "Hf", "Hf"], "nearest_vacancy_A": 2.9}, {"what": "anion vacancy", "bonded_sites": ["Hf", "Hf", "La"], "nearest_dopant_A": 2.0, "nearest_vacancy_A": 2.9}]}, "tetragonal (P4₂/nmc)": {"search": "PET-MAD relaxed 291 starts, of which 181 kept this phase, and r²SCAN+rVV10 refined 18.", "r²SCAN+rVV10": {"a_b_c_A": [5.213, 5.133, 5.156], "volume_per_cation_site_A3": 34.49, "by_element": {"La": {"coordination": 7.5, "bond_A": 2.439, "bader_charge_e": 2.15}, "Hf": {"coordination": 6.5, "bond_A": 2.131, "bader_charge_e": 2.72}, "O": {"coordination": 3.3, "bond_A": 2.149, "bader_charge_e": -1.37}}, "rms_shift_from_the_pure_phase_A": 0.36, "share_of_Hf_and_Zr_with_eight_bonds_of_those_that_vacancies_allow": 0.19}, "r²SCAN": {"a_b_c_A": [5.231, 5.145, 5.169]}, "PBEsol": {"a_b_c_A": [5.206, 5.128, 5.149]}, "LDA": {"a_b_c_A": [5.156, 5.087, 5.106]}, "gap_eV": {"r²SCAN+rVV10": 4.53, "r²SCAN": 4.56, "PBEsol": 4.04, "LDA": 4.0, "HSE06": 5.67}, "last_filled_and_first_empty_levels'_shifts_from_the_polar_phase_eV": {"HSE06": [0.03, -0.02]}, "lowest_sites_found": [{"what": "anion vacancy", "bonded_sites": ["Hf", "Hf", "Hf", "Hf"], "nearest_dopant_A": 4.2, "nearest_vacancy_A": 7.3}, {"what": "anion vacancy", "bonded_sites": ["Hf", "Hf", "Hf", "Hf"], "nearest_vacancy_A": 7.3}]}, "non-polar orthorhombic (Pbcn)": {"search": "PET-MAD relaxed 299 starts, of which 183 kept this phase, and r²SCAN+rVV10 refined 16.", "r²SCAN+rVV10": {"a_b_c_A": [5.649, 5.011, 5.224], "volume_per_cation_site_A3": 36.98, "by_element": {"La": {"coordination": 5.3, "bond_A": 2.343, "bader_charge_e": 2.12}, "Hf": {"coordination": 5.8, "bond_A": 2.087, "bader_charge_e": 2.73}, "O": {"coordination": 2.9, "bond_A": 2.099, "bader_charge_e": -1.37}}}, "r²SCAN": {"a_b_c_A": [5.705, 5.002, 5.259]}, "PBEsol": {"a_b_c_A": [5.653, 5.01, 5.224]}, "gap_eV": {"r²SCAN+rVV10": 3.88, "r²SCAN": 3.89, "PBEsol": 3.48, "HSE06": 4.96}, "last_filled_and_first_empty_levels'_shifts_from_the_polar_phase_eV": {"HSE06": [-0.16, -0.92]}, "lowest_sites_found": [{"what": "anion vacancy", "bonded_sites": ["La", "La", "La"], "nearest_dopant_A": 2.0, "nearest_vacancy_A": 2.9}, {"what": "anion vacancy", "bonded_sites": ["Hf", "La", "La"], "nearest_dopant_A": 2.0, "nearest_vacancy_A": 2.9}]}}, "r²SCAN+rVV10_structure_of_the_polar_phase": {"cell_A": [[10.496, 0.0, 0.0], [0.0, 10.228, 0.0], [0.0, 0.0, 10.332]], "fractional_positions": {"La": "0.9934 0.9947 0.0042; 0.9985 0.2689 0.2568; 0.2552 0.9961 0.2606; 0.2633 0.2437 0.0054", "Hf": "0.0139 0.0109 0.5024; 0.9837 0.2378 0.7461; 0.0052 0.5104 0.9811; 0.0154 0.5096 0.5059; 0.9804 0.7263 0.2479; 0.9826 0.7427 0.7390; 0.2328 0.0123 0.7494; 0.2627 0.2415 0.5073; 0.2489 0.5047 0.2684; 0.2335 0.5052 0.7506; 0.2669 0.7538 0.9901; 0.2633 0.7425 0.5023; 0.5130 0.9928 0.0013; 0.5150 0.0114 0.5005; 0.4927 0.2629 0.2775; 0.4841 0.2389 0.7544; 0.5094 0.5158 0.9900; 0.5172 0.5156 0.5007; 0.4893 0.7478 0.2424; 0.4808 0.7449 0.7414; 0.7582 0.9834 0.2713; 0.7342 0.0023 0.7472; 0.7641 0.2526 0.9874; 0.7627 0.2405 0.5029; 0.7253 0.5098 0.2398; 0.7275 0.5045 0.7446; 0.7628 0.7379 0.9865; 0.7640 0.7376 0.4945", "O": "0.1173 0.1219 0.1366; 0.1240 0.1378 0.3958; 0.1295 0.1429 0.6264; 0.1112 0.1413 0.8614; 0.0898 0.4864 0.1594; 0.1648 0.3991 0.4222; 0.0637 0.4104 0.6758; 0.1700 0.4244 0.9147; 0.1171 0.6385 0.3754; 0.1362 0.6414 0.6257; 0.1057 0.6550 0.8808; 0.1236 0.7897 0.1376; 0.1570 0.8882 0.4337; 0.0658 0.9071 0.6732; 0.1859 0.9055 0.9082; 0.4523 0.1323 0.1328; 0.3813 0.1265 0.3921; 0.3824 0.1096 0.6285; 0.3753 0.0941 0.8722; 0.3109 0.3317 0.2143; 0.4150 0.3644 0.4369; 0.3129 0.3395 0.6816; 0.4340 0.3604 0.9066; 0.3701 0.6065 0.1259; 0.3718 0.6218 0.3752; 0.3847 0.6072 0.6214; 0.3606 0.6129 0.8697; 0.3724 0.8606 0.1269; 0.4172 0.8611 0.4018; 0.3203 0.8470 0.6616; 0.4298 0.8418 0.9034; 0.6242 0.1367 0.3710; 0.6325 0.1413 0.6296; 0.6106 0.1490 0.8935; 0.5622 0.4089 0.1612; 0.6619 0.3940 0.4009; 0.5673 0.4046 0.6643; 0.6755 0.4175 0.9189; 0.6286 0.6475 0.1194; 0.6169 0.6455 0.3707; 0.6351 0.6430 0.6192; 0.6120 0.6475 0.8674; 0.5991 0.9081 0.1778; 0.6692 0.8994 0.4340; 0.5675 0.9079 0.6725; 0.6752 0.9072 0.9200; 0.8001 0.1151 0.1265; 0.8700 0.1104 0.3838; 0.8811 0.1080 0.6243; 0.8518 0.1197 0.8629; 0.8185 0.3683 0.1525; 0.9126 0.3550 0.4503; 0.8110 0.3410 0.6822; 0.9340 0.3366 0.9260; 0.8801 0.6174 0.1113; 0.8631 0.6017 0.3666; 0.8823 0.6119 0.6166; 0.8599 0.5979 0.8643; 0.8510 0.8541 0.1493; 0.9089 0.8563 0.3900; 0.8199 0.8489 0.6523; 0.9027 0.8335 0.8887"}}, "notes_on_the_results": {"doubts": ["The cell that is listed as the polar phase is strongly distorted, and lies 27% of the way to the tetragonal phase. The other energies count from it.", "The cell that is listed as tetragonal is so only on average. It has distorted with the cell's own period, and only 19% of the Hf and Zr that could have eight bonds keep them. An undistorted tetragonal phase would lie higher.", "In LDA, the Pbcn phase relaxed to a structure nearer to the polar phase. It ended 0.20 Å rms from the pure polar phase, with 2 atoms over 0.7 Å from its sites, and 14% of the way to the antipolar phase."]}, "run_times": ["one phase's search with PET-MAD, and its r²SCAN+rVV10 relaxations in our DFT code, 10 runs (94 atoms): 804 to 8,242 s each on 8 vCPUs (AMD EPYC, AMD EPYC 9755, Intel Xeon).", "tighter r²SCAN+rVV10 relaxations of the phases in our DFT code, 5 runs (94 atoms): 69 to 94 s each on 8 vCPUs (AMD EPYC 9755).", "r²SCAN+rVV10 single points in our DFT code, with a search for lower electronic states and Bader charges (94 atoms): 1,882 s on 8 vCPUs (AMD EPYC 9755).", "the phases, bands and saddle relaxed again in r²SCAN, in our DFT code, with steps from PET-MAD (94 atoms): 2,005 s on 8 vCPUs (AMD EPYC 9755).", "tighter r²SCAN relaxations of the phases in our DFT code (94 atoms): 496 s on 8 vCPUs (AMD EPYC 9755).", "r²SCAN single points in our DFT code, with a search for lower electronic states (94 atoms): 1,168 s on 8 vCPUs (AMD EPYC 9755).", "the phases, bands and saddle relaxed again in PBEsol, in our DFT code, with steps from PET-MAD (94 atoms): 1,405 s on 8 vCPUs (AMD EPYC 9755).", "tighter PBEsol relaxations of the phases in our DFT code (94 atoms): 385 s on 8 vCPUs (AMD EPYC 9755).", "PBEsol single points in our DFT code, with a search for lower electronic states (94 atoms): 220 s on 8 vCPUs (AMD EPYC 9755).", "the phases, bands and saddle relaxed again in LDA, in our DFT code, with steps from PET-MAD (94 atoms): 3,477 s on 8 vCPUs (AMD EPYC 9755).", "tighter LDA relaxations of the phases in our DFT code (94 atoms): 308 s on 8 vCPUs (AMD EPYC 9755).", "LDA single points in our DFT code, with a search for lower electronic states (94 atoms): 248 s on 8 vCPUs (AMD EPYC 9755).", "HSE06 single points in our DFT code, with a search for lower electronic states (94 atoms): 76 s on one H100."]}